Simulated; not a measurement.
{"formula": "SrAgSeBr", "space_group": "R-3m", "property": "Bader charges", "method": {"name": "r²SCAN+rVV10, with Bader's analysis of the density", "program": "our DFT code", "known_error": "In our tests on over 100 crystals, our DFT code's and VASP's mean charges of an element differed by 0.01 e in the median, and by about 0.3 e at most, in perchlorates, where our DFT code's match a calculation with all the electrons."}, "notes": ["A Bader charge is not an oxidation state: in a salt it's usually smaller, and in an alloy it also counts how the atoms share the space.", "Our own script averages the atoms' charges, and gives any maximum of the density on a bond between two like atoms of a non-metal or metalloid to those atoms.", "The remaining notes are on the crystal's structure and ground state.", "r²SCAN+rVV10 puts Cu's and Ag's filled d levels too high, so such a compound's gap is typically 0.6 to 1.1 eV too narrow, and can close."], "structure": {"cell": {"a": 4.451, "c": 40.036}, "sites": [["Ag", "6c", 0, 0, 0.1881], ["Sr", "6c", 0, 0, 0.4102], ["Se", "6c", 0, 0, 0.12], ["Br", "6c", 0, 0, 0.2965]], "relaxed_in": "r²SCAN+rVV10", "starting_structure": "a calculated one from the Alexandria database"}, "values": {"mean_charges_e": {"Ag": 0.28, "Sr": 1.54, "Se": -1.03, "Br": -0.79}, "mean_basin_volumes_Å3": {"Ag": 21.8, "Sr": 19.1, "Se": 30.6, "Br": 42.2}}, "ground_state": {"method": "r²SCAN+rVV10", "program": "our DFT code", "energy_above_hull_meV_per_atom": 36, "magnetic_order": "none"}, "run_times": {"this_property": ["Our DFT code, r²SCAN+rVV10 single point with Bader charges (8 atoms, 196 k-points): 29 s on 4 vCPUs (Intel Xeon)."]}}